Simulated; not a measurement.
{"formula": "CdO", "space_group": "Fm-3m", "property": "sound speeds, the Debye temperature, and rough estimates of the thermal conductivity", "method": {"name": "Christoffel's equation for sound, starting from the crystal as relaxed in PBE", "program": "dft", "run_in": "PBE", "by_quantity": ["Debye temperature, longitudinal speed of sound, transverse speed of sound: PBE, from the elastic constants"], "in_general": "The elastic constants, from strained cells in the ground state's own method, give the speeds and the Debye temperature. Cahill's model gives the conductivity of a glass, and Slack's formula a rough one for the crystal, with no scattering calculated and the anharmonicity guessed from Poisson's ratio. In our test on 51 measured crystals, with r²SCAN's elastic constants, Slack's was typically off by a factor of 2.6, either way. The ground state's own program gives the stresses. Our own scripts fit the elastic constants to them, and apply the published formulas."}, "values": {"longitudinal_sound_speed_of_a_polycrystal_in_km/s": 4.86, "shear_sound_speed_of_a_polycrystal_in_km/s": 2.38, "Debye_mean_of_the_sound_speeds_in_km/s": 2.67, "highest_sound_speed_in_any_direction_in_km/s": 4.9, "lowest_sound_speed_in_any_direction_in_km/s": 2.27, "acoustic_impedance_of_a_polycrystal_in_MRayl": 38.2, "Debye_temperature_from_the_elastic_constants_in_K": 333, "least_lattice_thermal_conductivity_at_300_K_by_Cahill's_model_in_W/(m_K)": 0.85, "lattice_thermal_conductivity_at_300_K_by_Slack's_formula_in_W/(m_K)": null}, "structure": {"cell": {"a": 4.768}, "sites": [["Cd", "4a", 0, 0, 0], ["O", "4b", 0.5, 0.5, 0.5]], "relaxed_in": "PBE", "starting_structure": "a measured one from the Crystallography Open Database"}, "notes_on_the_results": {"notes": ["Sound, from the elastic constants by the DFT code's PBE: in a polycrystal 4.86 km/s lengthwise and 2.38 in shear, from a bulk modulus of 126 GPa, a shear modulus of 44.4 GPa and a density of 7.87 g/cm³. Its acoustic impedance is 38.2 MRayl.", "The three waves' speeds in km/s are 4.79, 2.45 and 2.45 along a. Over all directions they range from 2.27 to 4.90.", "Debye temperature: 333 K, from a mean speed of 2.67 km/s, which is over the single crystal's directions and weights the slowest waves most.", "Cahill's model gives 0.85 W/(m K) at 300 K for the conductivity that its lattice would have as a glass, which is roughly the least that it could have.", "In PBE it is a metal, whose electrons carry and scatter heat, so Slack's estimate is left out."]}, "run_times": {"this_calculation": ["PBE relaxation in a fixed cell for the elastic constants, 2 runs (2 atoms, 24×24×24 k-mesh, 1 step): 5 to 6 s each on 16 vCPUs (AMD EPYC)."]}}